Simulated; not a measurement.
{"material": "Ti(0001) on K-ended KMgF₃(001) (cubic perovskite structure)", "family": "metal films on oxides and halides", "design": {"metal": "Ti(0001)", "substrate": "KMgF3(001):K"}, "interface": "Ti(0001) on K-ended KMgF₃(001) (cubic perovskite structure)", "metal_structure": "hcp", "model": "A clean film on a clean face, at 0 K. It is strained to a common cell with at least six of its atoms to a layer, and never to a smaller one or a multiple of that, even where the two lattices match, so it usually meets the face at many different sites. The work of adhesion is the work to part them, or twice the metal's surface energy if that is less. The contact angle follows from it by the Young–Dupré equation.", "method": "r²SCAN+rVV10 with PAW at 450 eV, in the DFT code. The learned potential PET-MAD searched for the face's reconstruction and the film's placing, and DFT relaxed the lowest that it found, with the ceramic's lower half held and the film's outer layers rigid. There is no dipole correction. Each material's crystal and surface energy, and an insulator's band edges, were calculated once beforehand, and aren't among this design's timed runs.", "check_against_measurements": {"summary": "The work of adhesion was compared with published wetting, mostly read at second hand (Harding 1970, Ogino 1973, Li 1992, Gladkikh 2015, and others). Nearly all is of liquid drops, whose works were divided by 0.78, the median ratio of the liquids' measured tensions to the calculated surface energies. On 46 pairs, changes were 0.73 J/m² off, against 0.84 for predicting none, but changes of substrate alone were no better than predicting none, and Fe, Co and Ni on silica came out about 1 J/m² too low. So the least change is supported only for a change of metal. A single contact angle, fitted to all pairs, does better, at 0.60. Pairs that reacted in the laboratory were left out, though some are allowed here, such as Ti on MgO. The angle was not scored, and the height and the barrier are unchecked. Three pairs that were found later, on Y₂O₃ and BaTiO₃, were missed by 0.4 to 0.6 J/m², and leave those figures nearly as they are. Only 16 of the listed crystals were compared, so the rest are unchecked, as are films of Sb, Bi and compounds.", "properties": {"work of adhesion": {"bar": "missed, with an error in a change of 0.73 J/m² where at most 0.45 was allowed, and 73% of signs right where 80% were needed", "least_change_taken_as_resolved": "0.8 J/m²"}}, "failed": {"a work of adhesion's change between two substrates": "an error in a change of 0.68 J/m², against a bar of 0.45 and 0.60 for predicting no change"}}, "known_limit": "The work to part is the strained film's, while the metal's surface energy is the unstrained one. The contact angle, the cap on the work of adhesion and any interface energy therefore mix the two, and may be biased where the strain changes the film's area by over 5%, as it does in this cell. The size of that bias wasn't calculated.", "warnings": ["This face's ending names its highest atoms, or an ionic crystal's highest cation, which needn't make up its whole outer plane."], "caution": "Some of these results are doubtful; see the notes after them.", "work_of_adhesion_J_per_m2": 0.44, "work_to_part_J_per_m2": 0.44, "work_to_part_before_sides_relax_J_per_m2": 1.13, "work_to_part_by_PET_MAD_J_per_m2": 0.48, "given_back_as_sides_relax_J_per_m2": {"film": 0.26, "ceramic": 0.43}, "contact_angle_degrees": 145, "metal_surface_energy_J_per_m2": 2.4, "ceramic_surface_energy_mean_of_both_faces_J_per_m2": 0.71, "first_layer_above_highest_ceramic_atom_angstrom": 2.5, "first_layer_to_nearest_ceramic_atom": {"Ti–K": {"least_angstrom": 3.37, "mean_angstrom": 3.64, "film_atoms": 12, "film_atoms_near_the_least": 10, "near_means_within_angstrom": 0.35}, "Ti–F": {"least_angstrom": 2.01, "mean_angstrom": 3.4, "film_atoms": 12, "film_atoms_near_the_least": 3, "near_means_within_angstrom": 0.35}, "Ti–Mg": {"least_angstrom": 4.56, "mean_angstrom": 5.48, "film_atoms": 12, "film_atoms_near_the_least": 3, "near_means_within_angstrom": 0.35}}, "in_the_top_angstrom_of_a_cell_of_the_bare_face": "1 F and 1 K", "area_angstrom2": 94.2, "film_principal_strains": [0.064, -0.0064], "angle_as_laid_between_film_shortest_in_plane_bond_and_face_shortest_repeat_degrees": 0.0, "k_mesh": [3, 3, 1], "electron_barrier_with_HSE06_edges_eV": 2.73, "ceramic_HSE06_gap_on_its_mesh_eV": 9.72, "barrier_range_over_the_middle_atoms_eV": 0.37, "barrier_definition": "The bulk's HSE06 conduction edge, lined up on the electrostatic potential at the slab's middle atoms, less the slab's r²SCAN+rVV10 Fermi level. The range is the span of those atoms' line-ups. That span is between single sites of a thin, relaxed slab, and isn't the mean's error. In 173 test designs the innermost atoms alone moved the mean by at most about 0.25 eV.", "bulk_HSE06_and_r2SCAN_edges_seconds_on_16_CPUs": 21, "crystals": ["KMgF₃ is indexed in Pm-3m, with a = 3.962 Å, as DFT relaxed it. It started from the Crystallography Open Database's entry 9006966, which PET-MAD relaxed first."], "structure_relaxed_by_PET_MAD": {"cell_angstrom": [[3.962, 7.924, 0.0], [-7.924, 7.924, 0.0], [0.0, 0.0, 31.116]], "elements": ["K", "K", "K", "K", "K", "K", "F", "F", "F", "F", "F", "F", "Mg", "Mg", "Mg", "Mg", "Mg", "Mg", "F", "F", "F", "F", "F", "F", "F", "F", "F", "F", "F", "F", "K", "K", "K", "K", "K", "K", "F", "F", "F", "F", "F", "F", "Mg", "Mg", "Mg", "Mg", "Mg", "Mg", "F", "F", "F", "F", "F", "F", "F", "F", "F", "F", "F", "F", "K", "K", "K", "K", "K", "K", "F", "F", "F", "F", "F", "F", "Mg", "Mg", "Mg", "Mg", "Mg", "Mg", "F", "F", "F", "F", "F", "F", "F", "F", "F", "F", "F", "F", "Ti", "Ti", "Ti", "Ti", "Ti", "Ti", "Ti", "Ti", "Ti", "Ti", "Ti", "Ti", "Ti", "Ti", "Ti", "Ti", "Ti", "Ti", "Ti", "Ti", "Ti", "Ti", "Ti", "Ti", "Ti", "Ti", "Ti", "Ti", "Ti", "Ti", "Ti", "Ti", "Ti", "Ti", "Ti", "Ti", "Ti", "Ti", "Ti", "Ti", "Ti", "Ti", "Ti", "Ti", "Ti", "Ti", "Ti", "Ti"], "positions_angstrom": [[-3.956, 4.202, 15.531], [-4.044, 7.871, 15.52], [-3.93, 11.843, 15.516], [-7.738, 7.942, 15.588], [-0.034, 3.912, 15.495], [-0.07, 7.836, 15.661], [1.758, 10.154, 16.245], [-1.958, 5.941, 15.473], [-1.638, 10.156, 16.312], [-1.988, 13.909, 15.443], [-5.924, 9.907, 15.468], [1.95, 5.45, 16.384], [-2.013, 1.964, 13.489], [-1.966, 5.957, 13.547], [-1.94, 9.916, 13.427], [-5.953, 5.952, 13.514], [-5.936, 9.92, 13.544], [1.984, 5.959, 13.419], [0.006, 9.892, 13.727], [-3.953, 5.97, 13.468], [-3.891, 9.912, 13.603], [-4.015, 13.879, 13.604], [-0.063, 1.963, 13.62], [0.055, 5.96, 13.601], [-1.987, 3.921, 13.566], [-1.946, 7.983, 13.632], [-1.96, 11.853, 13.582], [-5.956, 7.94, 13.466], [1.976, 4.01, 13.565], [1.971, 7.913, 13.839], [-3.951, 4.001, 11.455], [-3.975, 7.914, 11.475], [-3.959, 11.881, 11.449], [0.04, 0.011, 11.451], [-0.008, 3.952, 11.466], [-0.021, 7.91, 11.424], [-2.02, 1.915, 11.559], [-1.935, 5.955, 11.564], [-1.935, 9.901, 11.519], [-5.983, 5.909, 11.544], [-5.946, 9.947, 11.563], [1.98, 6.005, 11.519], [-1.981, 1.981, 9.528], [-1.981, 5.943, 9.528], [-1.981, 9.905, 9.528], [-5.943, 5.943, 9.528], [-5.943, 9.905, 9.528], [1.981, 5.943, 9.528], [-0.0, 9.905, 9.528], [-3.962, 5.943, 9.528], [-3.962, 9.905, 9.528], [-3.962, 13.867, 9.528], [0.0, 1.981, 9.528], [0.0, 5.943, 9.528], [-1.981, 3.962, 9.528], [-1.981, 7.924, 9.528], [-1.981, 11.886, 9.528], [-5.943, 7.924, 9.528], [1.981, 3.962, 9.528], [1.981, 7.924, 9.528], [-3.962, 3.962, 7.5], [-3.962, 7.924, 7.5], [-3.962, 11.886, 7.5], [0.0, 0.0, 7.5], [0.0, 3.962, 7.5], [0.0, 7.924, 7.5], [-1.981, 1.981, 7.549], [-1.981, 5.943, 7.549], [-1.981, 9.905, 7.549], [-5.943, 5.943, 7.549], [-5.943, 9.905, 7.549], [1.981, 5.943, 7.549], [-1.981, 1.981, 5.614], [-1.981, 5.943, 5.614], [-1.981, 9.905, 5.614], [-5.943, 5.943, 5.614], [-5.943, 9.905, 5.614], [1.981, 5.943, 5.614], [0.0, 9.905, 5.5], [-3.962, 5.943, 5.5], [-3.962, 9.905, 5.5], [-3.962, 13.867, 5.5], [0.0, 1.981, 5.5], [0.0, 5.943, 5.5], [-1.981, 3.962, 5.5], [-1.981, 7.924, 5.5], [-1.981, 11.886, 5.5], [-5.943, 7.924, 5.5], [-5.943, 11.886, 5.5], [1.981, 7.924, 5.5], [-2.984, 12.907, 18.863], [-1.514, 10.256, 18.269], [0.246, 7.884, 19.059], [-6.034, 13.217, 18.338], [-4.32, 10.326, 18.954], [-2.768, 7.724, 18.912], [-1.084, 5.026, 18.829], [-7.423, 10.38, 18.887], [-5.727, 7.69, 18.904], [-4.05, 5.033, 18.987], [1.674, 10.222, 18.225], [-4.774, 15.741, 19.001], [-4.488, 13.844, 20.919], [-2.714, 11.3, 20.938], [-1.316, 8.74, 20.984], [0.548, 5.932, 20.911], [-5.845, 11.404, 20.898], [-4.197, 8.582, 21.026], [-2.41, 6.015, 20.999], [-0.974, 3.397, 20.937], [-7.067, 8.663, 21.02], [-1.573, 13.959, 21.014], [0.162, 11.118, 20.801], [1.821, 8.765, 21.032], [-3.073, 13.005, 23.303], [-1.422, 10.363, 23.303], [0.228, 7.722, 23.303], [-6.045, 13.005, 23.303], [-4.394, 10.363, 23.303], [-2.743, 7.722, 23.303], [-1.092, 5.08, 23.303], [-7.366, 10.363, 23.303], [-5.715, 7.722, 23.303], [-4.064, 5.08, 23.303], [1.549, 10.363, 23.303], [-4.724, 15.646, 23.303], [-4.614, 13.885, 25.616], [-2.963, 11.244, 25.616], [-1.312, 8.602, 25.616], [0.339, 5.961, 25.616], [-5.935, 11.244, 25.616], [-4.284, 8.602, 25.616], [-2.633, 5.961, 25.616], [-0.982, 3.32, 25.616], [-7.256, 8.602, 25.616], [-1.642, 13.885, 25.616], [0.008, 11.244, 25.616], [1.659, 8.602, 25.616]]}, "structure_relaxed_by_DFT": {"cell_angstrom": [[3.962, 7.924, 0.0], [-7.924, 7.924, 0.0], [0.0, 0.0, 31.116]], "elements": ["K", "K", "K", "K", "K", "K", "F", "F", "F", "F", "F", "F", "Mg", "Mg", "Mg", "Mg", "Mg", "Mg", "F", "F", "F", "F", "F", "F", "F", "F", "F", "F", "F", "F", "K", "K", "K", "K", "K", "K", "F", "F", "F", "F", "F", "F", "Mg", "Mg", "Mg", "Mg", "Mg", "Mg", "F", "F", "F", "F", "F", "F", "F", "F", "F", "F", "F", "F", "K", "K", "K", "K", "K", "K", "F", "F", "F", "F", "F", "F", "Mg", "Mg", "Mg", "Mg", "Mg", "Mg", "F", "F", "F", "F", "F", "F", "F", "F", "F", "F", "F", "F", "Ti", "Ti", "Ti", "Ti", "Ti", "Ti", "Ti", "Ti", "Ti", "Ti", "Ti", "Ti", "Ti", "Ti", "Ti", "Ti", "Ti", "Ti", "Ti", "Ti", "Ti", "Ti", "Ti", "Ti", "Ti", "Ti", "Ti", "Ti", "Ti", "Ti", "Ti", "Ti", "Ti", "Ti", "Ti", "Ti", "Ti", "Ti", "Ti", "Ti", "Ti", "Ti", "Ti", "Ti", "Ti", "Ti", "Ti", "Ti"], "positions_angstrom": [[-3.949, 4.212, 15.509], [-4.017, 7.859, 15.529], [-3.907, 11.838, 15.542], [-7.74, 7.912, 15.594], [-0.02, 3.898, 15.47], [-0.088, 7.816, 15.616], [1.797, 10.075, 16.057], [-1.969, 5.938, 15.401], [-1.614, 10.113, 16.217], [-1.966, 13.902, 15.38], [-5.912, 9.886, 15.417], [1.941, 5.545, 16.231], [-2.006, 1.959, 13.551], [-1.966, 5.946, 13.506], [-1.939, 9.914, 13.444], [-5.945, 5.948, 13.483], [-5.927, 9.906, 13.524], [1.99, 5.941, 13.458], [0.004, 9.888, 13.632], [-3.948, 5.953, 13.381], [-3.888, 9.912, 13.543], [-4.002, 13.866, 13.531], [-0.048, 1.958, 13.552], [0.05, 5.944, 13.521], [-1.98, 3.919, 13.497], [-1.949, 7.97, 13.536], [-1.958, 11.854, 13.509], [-5.94, 7.932, 13.383], [1.985, 3.992, 13.5], [1.975, 7.902, 13.76], [-3.947, 3.981, 11.505], [-3.966, 7.922, 11.511], [-3.959, 11.885, 11.505], [0.023, 0.012, 11.51], [-0.007, 3.945, 11.519], [-0.008, 7.913, 11.494], [-2.013, 1.914, 11.557], [-1.931, 5.949, 11.518], [-1.939, 9.903, 11.503], [-5.983, 5.908, 11.503], [-5.939, 9.945, 11.525], [1.984, 5.999, 11.515], [-1.981, 1.981, 9.528], [-1.981, 5.943, 9.528], [-1.981, 9.905, 9.528], [-5.943, 5.943, 9.528], [-5.943, 9.905, 9.528], [1.981, 5.943, 9.528], [0.0, 9.905, 9.528], [-3.962, 5.943, 9.528], [-3.962, 9.905, 9.528], [-3.962, 13.867, 9.528], [0.0, 1.981, 9.528], [0.0, 5.943, 9.528], [-1.981, 3.962, 9.528], [-1.981, 7.924, 9.528], [-1.981, 11.886, 9.528], [-5.943, 7.924, 9.528], [1.981, 3.962, 9.528], [1.981, 7.924, 9.528], [-3.962, 3.962, 7.5], [-3.962, 7.924, 7.5], [-3.962, 11.886, 7.5], [0.0, 0.0, 7.5], [0.0, 3.962, 7.5], [0.0, 7.924, 7.5], [-1.981, 1.981, 7.549], [-1.981, 5.943, 7.549], [-1.981, 9.905, 7.549], [-5.943, 5.943, 7.549], [-5.943, 9.905, 7.549], [1.981, 5.943, 7.549], [-1.981, 1.981, 5.614], [-1.981, 5.943, 5.614], [-1.981, 9.905, 5.614], [-5.943, 5.943, 5.614], [-5.943, 9.905, 5.614], [1.981, 5.943, 5.614], [0.0, 9.905, 5.5], [-3.962, 5.943, 5.5], [-3.962, 9.905, 5.5], [-3.962, 13.867, 5.5], [0.0, 1.981, 5.5], [0.0, 5.943, 5.5], [-1.981, 3.962, 5.5], [-1.981, 7.924, 5.5], [-1.981, 11.886, 5.5], [-5.943, 7.924, 5.5], [-5.943, 11.886, 5.5], [1.981, 7.924, 5.5], [-3.074, 12.921, 18.94], [-1.458, 10.166, 18.217], [0.25, 7.829, 18.969], [-6.046, 13.332, 18.235], [-4.277, 10.279, 18.951], [-2.79, 7.711, 18.935], [-1.081, 5.016, 18.794], [-7.412, 10.404, 18.856], [-5.703, 7.704, 18.872], [-4.075, 5.105, 18.973], [1.718, 10.137, 18.099], [-4.694, 15.792, 18.958], [-4.566, 13.957, 20.933], [-2.653, 11.26, 20.913], [-1.275, 8.777, 20.936], [0.544, 5.948, 20.867], [-5.799, 11.501, 20.83], [-4.215, 8.606, 21.032], [-2.363, 5.987, 20.968], [-0.941, 3.395, 20.922], [-7.054, 8.736, 20.983], [-1.567, 13.992, 21.002], [0.208, 11.144, 20.781], [1.806, 8.818, 20.965], [-3.104, 12.987, 23.242], [-1.453, 10.346, 23.242], [0.198, 7.704, 23.242], [-6.076, 12.987, 23.242], [-4.425, 10.346, 23.242], [-2.774, 7.704, 23.242], [-1.123, 5.063, 23.242], [-7.397, 10.346, 23.242], [-5.746, 7.704, 23.242], [-4.095, 5.063, 23.242], [1.518, 10.346, 23.242], [-4.755, 15.629, 23.242], [-4.645, 13.868, 25.555], [-2.994, 11.226, 25.555], [-1.343, 8.585, 25.555], [0.308, 5.943, 25.555], [-5.966, 11.226, 25.555], [-4.315, 8.585, 25.555], [-2.664, 5.943, 25.555], [-1.013, 3.302, 25.555], [-7.286, 8.585, 25.555], [-1.674, 13.868, 25.555], [-0.023, 11.226, 25.555], [1.628, 8.585, 25.555]]}, "notes_on_the_results": {"warnings": ["This interface has reacted: the film has pulled 2 F out of place, breaking each one's shortest bond to the ceramic. So these works are not those of an intact interface.", "The ceramic's top, from which the height is taken, is at its highest F, and 0.76 Å above the bare face's. Of the atoms in its outer 1 Å, 3 of 6 F have risen by 0.58 to 0.76 Å and 5 of 6 K have risen by 0.10 to 0.21 Å. The rest have kept their heights within 0.1 Å."]}, "run_times": ["search of a film's placings with PET-MAD (138 atoms): 144 s on 16 vCPUs (AMD EPYC).", "r²SCAN+rVV10 relaxation of a slab, 5 runs (48 to 138 atoms): 53 to 562 s each on 16 vCPUs (AMD EPYC).", "r²SCAN+rVV10 levels of a slab (138 atoms): 129 s on 16 vCPUs (Intel Xeon)."]}